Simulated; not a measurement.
{"fragment": "MoBr4", "formula": "MoBr4", "face": "Mo₃Si(110)", "about": "Part of a network of reactions for the thermal atomic layer deposition of Mo3Si on itself. The slab was cut from the crystal at rev-vdW-DF2's lattice (a = 4.891 Å), and is 6.7 Å thick, with its lowest 44% of atoms held and Si outermost. In rev-vdW-DF2 it had the lowest surface energy of 15 endings of 5 low-index faces that aren't polar, each in its smallest cell, at chemical potentials midway between those of the film's equilibria with its two neighbouring solids. In rev-vdW-DF2's tests of this slab with Cl, CO and an adatom, a finer k-mesh than the energies' moved an energy of adsorption by up to 0.008 eV (0.5%), a wider cell (where the site was the same) by 0.005 eV (0.3%), and more held layers by 0.05 eV (3.1%), where the percentages are of those energies' mean size.", "method": "Plane-wave PAW DFT. rev-vdW-DF2 made the structures and vibrations, from starts that learned potentials proposed, and r²SCAN+rVV10, optB88-vdW and RPBE are single points on those structures. optB88-vdW is close kin to rev-vdW-DF2, so their agreement shows little, and RPBE has no dispersion, so it binds large fragments too weakly. A star marks what is adsorbed. Each fragment is alone in its cell on a clean face, where a film that grows is crowded and rough. Energies are electronic, with no zero-point energy unless they say so. The slab is Mo48Si24, with its lowest 32 atoms held, in a cell of 1.35 nm² by 22.5 Å, with a dipole correction. Its k-mesh is 2×2 shifted for structures and 3×3 shifted for energies, which are extrapolated from a Gaussian smearing of 0.2 eV. Each energy had a search for lower electronic states. rev-vdW-DF2's also tested for a magnet, and the other methods have spin only where it found one. Free molecules and solids were relaxed in rev-vdW-DF2 too, in cells and meshes of their own, and each method has one cutoff for them and the slab. Atoms count as bonded within 1.22 times the sum of their covalent radii plus 0.1 Å, and hollows of different stacking aren't told apart. Wavenumbers are with the slab held still, so by the reduced mass the stretch of a bond to one of its atoms is too low, by up to about half where that atom is much the lighter.", "search": "The learned potential PET-MAD relaxed 112 starts, which were made by bringing the free molecule down onto the face, and as that could put its centre on the slab, 72 more that were docked. It then tried 96 changes to the lowest. Another learned potential relaxed 144 more starts. DFT relaxed 5 of the proposed structures.", "known_errors": ["Against 9 binding energies of H, O and small molecules on Ru, Rh and Ir, derived from measurements, the mean absolute error was 0.33 eV (29% of the mean size) in rev-vdW-DF2, 0.49 (43%) in r²SCAN+rVV10, 0.33 (29%) in optB88-vdW and 0.29 (25%) in RPBE. In rev-vdW-DF2, all of them were too strong. RPBE's error is mostly that of NH₃ and two alkanes, which it binds too weakly or not at all. In rev-vdW-DF2, 7 differences between them of over 0.2 eV (0.61 on average) were 25% off, and 100% had the right sign. So rev-vdW-DF2 missed our pass mark (0.2 eV and 25%, with differences under 50% off and 85% right in sign). Trends between faces are barely tested. No measured case had a halogen, a precursor or a large ligand, or was on Mo or a compound.", "In all 26 whole reactions that were checked against tabulated enthalpies (of metal halides, carbonyls and RuO₄), all four methods put the way from the gaseous precursor to the film too far uphill, by a mean 1.6 to 1.9 eV a molecule (47% to 57% of the mean size). Their spread doesn't show this error, and how it's shared among the steps is unknown.", "A random 75 early fragments were searched again, about three times as hard and from another seed. In rev-vdW-DF2 that found a state over 0.1 eV lower (3% of a mean formation energy) in 6 of them, by at most 0.8 eV. The larger ones among them had had about 50 to 65 starts on PET-MAD, where later ones have 112."], "first_starts_that_became_something_else_on_PET-MAD": {"MoBr3* + Br*": 55, "MoBr2* + 2 Br*": 3}, "adsorption_energy_eV": {"reaction": "MoBr4(g) → MoBr4*", "unpaired_electrons_in_the_gas": 2, "rev-vdW-DF2": -3.6, "r²SCAN+rVV10": -3.33, "optB88-vdW": -3.52, "RPBE": -1.73, "range": "1.87 eV, 61% of their mean size (0.27 eV without RPBE)", "signs": "agree"}, "formation_energy_eV": {"reaction": "Mo(solid) + 4 HBr(g) → MoBr4* + 2 H2(g)", "rev-vdW-DF2": -4.42, "r²SCAN+rVV10": -4.55, "optB88-vdW": -4.69, "RPBE": -2.77, "range": "1.92 eV, 47% of their mean size (0.27 eV without RPBE)", "signs": "agree"}, "desorption": {"about": "Whole, by detailed balance with an ideal gas, assuming that every collision sticks with no barrier, on 15 sites a nm². It may react sooner. The adsorbate's atoms vibrate harmonically on a rigid slab, with imaginary modes and those under 50 cm⁻¹ raised to that, which understates the entropy of what is loosely bound.", "°C": [200, 300, 400], "rev-vdW-DF2_zero_point_change_on_adsorbing_eV": 0.02, "free_energy_of_adsorption_at_10_Pa_eV": {"rev-vdW-DF2": [-2.11, -1.81, -1.52], "r²SCAN+rVV10": [-1.84, -1.54, -1.25], "optB88-vdW": [-2.03, -1.73, -1.44], "RPBE": [-0.24, 0.06, 0.35]}, "log10_rate_constant_per_s": {"rev-vdW-DF2": [-18.9, -12.4, -7.9], "r²SCAN+rVV10": [-16.0, -10.0, -5.8], "optB88-vdW": [-18.0, -11.7, -7.2], "RPBE": [1.1, 4.1, 6.2], "range": [20.0, 16.5, 14.1], "range_without_RPBE": [2.9, 2.4, 2.1]}}, "in_rev-vdW-DF2": {"bonded": "Mo to 3 Mo and 1 Si; Br to 1 Mo (×2); Br to 1 Si (×2)", "bonds_to_the_slab_Å": {"Mo1–Mo(s)": [2.4, 3.44, 3.45], "Mo1–Si(s)": [2.55], "Br2–Mo(s)": [2.73], "Br3–Si(s)": [2.53], "Br4–Mo(s)": [2.73], "Br5–Si(s)": [2.53]}, "own_bonds_Å": {"Mo1–Br2": 2.63, "Mo1–Br3": 2.67, "Mo1–Br4": 2.63, "Mo1–Br5": 2.67}, "bader_charge_e": -1.08, "bader_charges_e": {"Mo1": 0.81, "Br2": -0.46, "Br3": -0.49, "Br4": -0.46, "Br5": -0.49}, "work_function_eV": {"clean": 4.7, "with_it": 4.96}, "d_band_centre_of_the_bonded_atoms_when_clean_eV": -0.28, "largest_move_of_a_slab_atom_Å": 0.1, "wavenumbers_cm-1": "35 52 55 75 88 99 100 116 122 125 143 151 194 219 226", "poses_and_their_eV_above_it_on_the_structures_mesh": [["Mo to 3 Mo and 1 Si; Br to 1 Mo (×2); Br to 1 Si (×2)", 0.0], ["Mo to 4 Mo and 2 Si; Br to 1 Si (×2); Br to 1 Mo (×2)", 0.17], ["Mo to 2 Mo and 2 Si; Br to 1 Mo (×2); Br to 1 Si (×2)", 0.3], ["Mo to 3 Mo and 1 Si; Br to 1 Mo (×3)", 0.35]], "structure_Å": "Mo1 0.00 0.00 1.63; Br2 0.79 -2.45 2.18; Br3 2.49 0.43 2.48; Br4 -2.57 -0.07 2.18; Br5 -0.42 2.49 2.48; Mo(s) 1.31 -2.38 -0.49; Mo(s) -2.68 0.44 -0.49; Mo(s) 0.47 0.66 -0.62; Si(s) -1.10 -1.56 -0.05; Si(s) 2.87 -0.17 0.06; Si(s) -1.12 2.65 0.06"}, "run_times": ["a search for a fragment's poses with the learned potential PET-MAD (77 atoms): 1,375 s on 16 vCPUs (AMD EPYC).", "relaxations with a learned potential, and not DFT (77 atoms): 32 s on one shared H100.", "rev-vdW-DF2 relaxation of a slab, 6 runs (72 to 77 atoms): 31 to 222 s each on 16 vCPUs (AMD EPYC).", "rev-vdW-DF2 single point on a slab, with a search for lower electronic states, 3 runs (72 to 77 atoms): 19 to 259 s each on 16 vCPUs (AMD EPYC).", "r²SCAN+rVV10 single point on a slab, with a search for lower electronic states, 2 runs (72 to 77 atoms): 95 to 169 s each on 16 vCPUs (AMD EPYC).", "optB88-vdW single point on a slab, with a search for lower electronic states, 2 runs (72 to 77 atoms): 30 to 73 s each on 16 vCPUs (AMD EPYC).", "RPBE single point on a slab, with a search for lower electronic states, 2 runs (72 to 77 atoms): 39 to 51 s each on 16 vCPUs (AMD EPYC).", "rev-vdW-DF2 force constants of an adsorbate by finite differences in the DFT code (77 atoms): 526 s on 16 vCPUs (AMD EPYC)."]}